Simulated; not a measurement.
{"step": "Mo((CH3)3CN)* → Mo(CH3C(CH2)(CH3)N)* + H*", "face": "Mo(111)", "about": "Part of a network of reactions for the thermal atomic layer deposition of Mo on itself. The slab was cut from the crystal at rev-vdW-DF2's lattice (a = 3.149 Å), and is 9.7 Å thick, with its lowest 50% of atoms held. In rev-vdW-DF2 its surface energy is 8% above that of the lowest face that was tried, (110). In rev-vdW-DF2's tests of this slab with Cl, CO and an adatom, a finer k-mesh than the energies' moved an energy of adsorption by up to 0.03 eV (1.5%), a wider cell (where the site was the same) by 0.010 eV (0.6%), and more held layers by 0.06 eV (3.7%), where the percentages are of those energies' mean size.", "method": "Plane-wave PAW DFT in our DFT code. rev-vdW-DF2 made the structures and vibrations, from starts that learned potentials proposed, and r²SCAN+rVV10, optB88-vdW and RPBE are single points on those structures. optB88-vdW is close kin to rev-vdW-DF2, so their agreement shows little, and RPBE has no dispersion, so it binds large fragments too weakly. A star marks what is adsorbed. Each fragment is alone in its cell on a clean face, where a film that grows is crowded and rough. Energies are electronic, with no zero-point energy unless they say so. The slab is Mo84, with its lowest 42 atoms held, in a cell of 1.20 nm² by 27.5 Å, with a dipole correction. Its k-mesh is 2×2 shifted for structures and 3×3 shifted for energies, which are extrapolated from a Gaussian smearing of 0.2 eV. Each energy had a search for lower electronic states. rev-vdW-DF2's also tested for a magnet, and the other methods have spin only where it found one. Wavenumbers are with the slab held still, so by the reduced mass the stretch of a bond to one of its atoms is too low, by up to about half where that atom is much the lighter. Reactants and products are each at their lowest found, and apart, from runs that aren't among those timed here. Atoms count as bonded within 1.22 times the sum of their covalent radii plus 0.1 Å, and hollows of different stacking aren't told apart.", "search": "The learned potential PET-MAD began 18 scans and 40 guesses with the bonds half made, and refined the lowest, which it also tried at 24 other places. Another learned potential climbed from 32 copies of the lowest tops. DFT tried 4 of the lowest paths, and a lower one may exist. Moves between sites and conformers are taken to be faster than the step. One calculator jumped between all these structures, which is the likely cause of any warning on its trajectory's energy.", "known_errors": ["Against 15 barriers of small molecules on Ru, Rh, Ir and NiAl, derived from measurements (three are those of functionals that match molecular beams, one of them RPBE), the mean absolute error was 0.41 eV (46% of the mean size) in rev-vdW-DF2, 0.50 (55%) in r²SCAN+rVV10, 0.35 (39%) in optB88-vdW and 0.16 (18%) in RPBE. On average rev-vdW-DF2 put the 7 from the gas 0.56 eV (77%) too low, the 5 splittings on the surface 0.29 eV (31%) too low and the 3 recombinations 0.28 eV (22%) too high. In rev-vdW-DF2, 29 differences between them of over 0.2 eV (0.87 on average) were 58% off, and 86% had the right sign. So rev-vdW-DF2 missed our pass mark (0.2 eV and 25%, with differences under 50% off and 85% right in sign). RPBE met it. Trends between faces are barely tested. No measured case had a halogen, a precursor or a large ligand, or was on Mo or a silicide.", "In all 26 whole reactions that were checked against tabulated enthalpies (of metal halides, carbonyls and RuO₄), all four methods put the way from the gaseous precursor to the film too far uphill, by a mean 1.6 to 1.9 eV a molecule (47% to 57% of the mean size). Their spread doesn't show this error, and how it's shared among the steps is unknown.", "A random 162 steps were searched again on PET-MAD alone, about three times as hard and from another seed. In rev-vdW-DF2 its top was over 0.1 eV lower (about 14% of a typical barrier) in 24, and that much higher in 11. Only 10 of the lower ones were converged saddles that lead to the products, and those were at most 0.5 eV lower.", "As a test of the program alone, VASP made r²SCAN+rVV10 single points on the same structures for 1099 steps of smaller fragments without spin. Its barriers differed from our DFT code's by a mean 0.004 eV (0.6% of their mean size), and by at most 0.03."], "outcome": "The top is a saddle that was converged on DFT's forces, with a negative curvature along its mode. DFT relaxations from its two sides gave the structures before and after it. Those could stop at 0.05 eV/Å, so either may be a shelf and no true minimum.", "top_above_the_reactants_eV": {"rev-vdW-DF2": 0.8, "r²SCAN+rVV10": 0.87, "optB88-vdW": 0.88, "RPBE": 0.91, "range": "0.11 eV, 13% of their mean size (0.08 eV without RPBE)"}, "reaction_energy_eV": {"rev-vdW-DF2": -0.09, "r²SCAN+rVV10": -0.18, "optB88-vdW": -0.02, "RPBE": 0.05, "range": "0.23 eV, of values near zero (0.16 eV without RPBE)", "signs": "differ, but only by RPBE's"}, "rates": {"about": "By transition-state theory, at kT/h over the highest in free energy of the top and the two sides, with no tunnelling, diffusion or count of equivalent paths. Where two fragments meet, a constant is per site, and is to be multiplied by both coverages. The adsorbate's atoms vibrate harmonically on a rigid slab, with imaginary modes and those under 50 cm⁻¹ raised to that, which understates the entropy of what is loosely bound.", "°C": [200, 300, 400], "forward": {"rev-vdW-DF2_zero_point_change_to_the_top_eV": -0.17, "rev-vdW-DF2_prefactor_over_the_top_at_300_°C_per_s": "3.0e+12", "log10_rate_constant_per_s": {"rev-vdW-DF2": [5.7, 6.9, 7.8], "r²SCAN+rVV10": [5.0, 6.3, 7.3], "optB88-vdW": [4.9, 6.2, 7.2], "RPBE": [4.5, 6.0, 7.0], "range": [1.2, 0.9, 0.8], "range_without_RPBE": [0.8, 0.7, 0.6]}}, "backward": {"rev-vdW-DF2_zero_point_change_to_the_top_eV": 0.0, "rev-vdW-DF2_prefactor_over_the_top_at_300_°C_per_s": "9.7e+12", "log10_rate_constant_per_s": {"rev-vdW-DF2": [3.4, 5.1, 6.3], "r²SCAN+rVV10": [1.7, 3.7, 5.1], "optB88-vdW": [3.3, 5.0, 6.2], "RPBE": [3.7, 5.4, 6.5], "range": [2.0, 1.7, 1.4], "range_without_RPBE": [1.7, 1.4, 1.2]}}}, "in_rev-vdW-DF2": {"apart": {"Mo((CH3)3CN)*": "Mo to 7 Mo; N to 2 Mo", "Mo(CH3C(CH2)(CH3)N)*": "Mo to 7 Mo; C to 1 Mo; N to 2 Mo", "H*": "H to 2 Mo"}, "along_the_path": {"before": {"eV_against_the_top_on_the_structures_mesh": -0.77, "parting_C2–H5_Å": 1.12, "bonded": "Mo to 7 Mo; N to 2 Mo"}, "top": {"eV_against_the_top_on_the_structures_mesh": 0.0, "parting_C2–H5_Å": 1.63, "bonded": "Mo to 7 Mo; C to 1 Mo; H to 2 Mo; N to 2 Mo"}, "after": {"eV_against_the_top_on_the_structures_mesh": -0.5, "parting_C2–H5_Å": 2.69, "bonded": "Mo to 7 Mo; C to 1 Mo; H to 3 Mo; N to 2 Mo"}}, "at_the_top": {"bonds_to_the_slab_Å": {"Mo1–Mo(s)": [2.41, 2.64, 2.74, 2.77, 2.94, 3.02, 3.04], "C2–Mo(s)": [2.25], "H5–Mo(s)": [1.8, 1.98], "N15–Mo(s)": [2.09, 2.19]}, "own_bonds_Å": {"C2–C6": 1.53, "C6–C7": 1.53, "C6–C11": 1.54, "Mo1–N15": 2.07, "C6–N15": 1.5}, "bader_charge_e": -1.04, "bader_charges_e": {"Mo1": 0.24, "C2": -0.27, "C6": 0.34, "C7": 0.01, "C11": 0.02, "N15": -1.2}, "work_function_eV": {"clean": 4.27, "with_it": 3.88}, "d_band_centre_of_the_bonded_atoms_when_clean_eV": -0.16, "largest_move_of_a_slab_atom_Å": 0.19, "wavenumbers_cm-1": "831i 59 107 119 137 169 195 216 227 261 275 315 357 398 489 515 545 583 794 858 880 902 913 971 996 1030 1116 1172 1202 1329 1335 1357 1410 1426 1438 1441 1585 2748 2891 2920 2956 2966 2989 2991 3005", "structure_Å": "Mo1 0.00 0.00 0.84; C2 -4.13 0.47 2.17; H3 -4.56 1.16 2.91; H4 -4.83 -0.40 2.02; H5 -3.45 1.25 0.91; C6 -2.74 -0.04 2.56; C7 -1.99 1.08 3.30; H8 -1.95 1.99 2.68; H9 -0.97 0.77 3.55; H10 -2.51 1.33 4.24; C11 -2.84 -1.29 3.45; H12 -3.41 -1.08 4.37; H13 -1.83 -1.64 3.73; H14 -3.35 -2.10 2.90; N15 -1.97 -0.41 1.33; Mo(s) 0.05 -0.07 -1.57; Mo(s) 1.78 1.90 -0.70; Mo(s) -2.52 0.41 -0.62; Mo(s) 0.88 -2.50 -0.66; Mo(s) -1.70 -2.07 0.10; Mo(s) -0.71 2.42 0.06; Mo(s) 2.59 -0.51 0.08; Mo(s) -5.07 0.93 0.18"}}, "run_times": ["a search for a fragment's poses with the learned potential PET-MAD (99 atoms): 557 s on 16 vCPUs (AMD EPYC).", "a search for a step's saddles with the learned potential PET-MAD (99 atoms): 798 s on 16 vCPUs (AMD EPYC).", "rev-vdW-DF2 search for a saddle and its ends in our DFT code, with the learned potential PET-MAD choosing the steps, 2 runs (99 atoms): 748 to 4,013 s each on 16 vCPUs (AMD EPYC, Intel Xeon).", "rev-vdW-DF2 relaxation of a slab in our DFT code (84 atoms): 71 s on 16 vCPUs (Intel Xeon).", "rev-vdW-DF2 single point on a slab in our DFT code, with a search for lower electronic states, 3 runs (84 to 99 atoms): 73 to 1,330 s each on 16 vCPUs (AMD EPYC, Intel Xeon).", "r²SCAN+rVV10 single point on a slab in our DFT code, with a search for lower electronic states, 2 runs (84 to 99 atoms): 220 to 697 s each on 16 vCPUs (AMD EPYC, Intel Xeon).", "optB88-vdW single point on a slab in our DFT code, with a search for lower electronic states, 2 runs (84 to 99 atoms): 70 to 171 s each on 16 vCPUs (AMD EPYC, Intel Xeon).", "RPBE single point on a slab in our DFT code, with a search for lower electronic states, 2 runs (84 to 99 atoms): 80 to 146 s each on 16 vCPUs (AMD EPYC, Intel Xeon).", "searches for saddles and their ends with a learned potential, and not DFT (99 atoms): 29 s on one shared H100.", "rev-vdW-DF2 force constants of an adsorbate by finite differences in our DFT code, 3 runs (99 atoms): 790 to 1,637 s each on 16 vCPUs (AMD EPYC, Intel Xeon)."]}